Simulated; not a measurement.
{"series": "A free film of a compound in the phase monoclinic (P2₁/c) with (-111) faces, 5 layers of cations thick, at its crystal's own lattice, with 5 × (H2O taken up) on each face of the cell", "what_changes": "the compound", "about": "These values are gathered from the members' own records, and the series may have further members that aren't given here. A pair of members is compared in the methods that have both. The methods disagree on it if two put it in opposite orders, each by more than any stated margin, and it's otherwise too close to tell if one is within that margin. Signs are counted likewise. A percentage is null where the mean size is within the margin. Agreement between methods doesn't show that they're right.", "quantities": [{"quantity": "the mean surface energy of its two faces, against free H2O at 0 K, in J/m²", "methods_and_checks": ["Single points, in VASP unless another code is named, on r²SCAN+rVV10 structures that the learned potential PET-MAD searched, at 0 K with static nuclei. One-shot HSE06 is HSE06's energy and levels on r²SCAN+rVV10's orbitals, without self-consistency. r²SCAN+rVV10's adsorption energies of water, with no vibrations, against 10 heats measured on oxides' powders: 39% off on average (our mark is 25%), and 10 are too large in size; the changes between them are 59% off (mark 50%), and 26 of 33 go the right way. This missed our marks. r²SCAN+rVV10's adsorption energies of water and ammonia, with no vibrations, against 6 from thermal desorption off single faces of TiO2 and MgO: 24% off on average (our mark is 25%), and 5 are too large in size; the changes between them are 40% off (mark 50%), and 6 of 6 go the right way. This met our marks. r²SCAN+rVV10's surface energies with water, against 7 measured on powders: 62% off on average (our mark is 25%), and 0 are too large in size; the changes between them are 92% off (mark 50%), and 13 of 17 go the right way. This missed our marks. A search with twice the effort, from another seed, found a lower form, by over 0.02 J/m², in 3 of 34 films with an ending or moved ions that keep their phase. The largest gain was 0.09 J/m², or 8% of their mean surface energy. The records give the forms so found, but a film with no such start may have missed as much."], "members": [{"member": "HfO2", "note": "Some of its molecules are on no cation, and its levels depend on how those are turned, so they aren't compared.", "r²SCAN+rVV10": -0.708, "r²SCAN": -0.688, "PBEsol": -0.826, "LDA": -1.299, "one-shot HSE06": -0.504}, {"member": "ZrO2", "note": "Some of its molecules are on no cation, and its levels depend on how those are turned, so they aren't compared.", "r²SCAN+rVV10": -0.697, "r²SCAN": -0.684, "PBEsol": -0.823, "LDA": -1.263, "one-shot HSE06": -0.529}, {"member": "Hf0.5Zr0.5O2", "note": "Some of its molecules are on no cation, and its levels depend on how those are turned, so they aren't compared.", "r²SCAN+rVV10": -0.701, "r²SCAN": -0.685, "PBEsol": -0.816, "LDA": -1.267, "one-shot HSE06": -0.516}], "agreement": {"margin": 0.02, "all methods": {"on_each_member's_sign": {"agree": 3, "disagree": 0}, "on_each_pair's_order": {"agree": 0, "disagree": 1, "too_close_to_tell": 2}}, "r²SCAN against r²SCAN+rVV10": {"on_each_member's_sign": {"agree": 3, "disagree": 0}, "on_each_pair's_order": {"agree": 0, "disagree": 0, "too_close_to_tell": 3}, "mean_difference": 0.0163, "mean_absolute_difference_as_percent_of_the_mean_size": 2.3, "mean_absolute_difference_in_changes_between_members_as_percent_of_their_mean_size": null}, "PBEsol against r²SCAN+rVV10": {"on_each_member's_sign": {"agree": 3, "disagree": 0}, "on_each_pair's_order": {"agree": 0, "disagree": 0, "too_close_to_tell": 3}, "mean_difference": -0.12, "mean_absolute_difference_as_percent_of_the_mean_size": 17.0, "mean_absolute_difference_in_changes_between_members_as_percent_of_their_mean_size": null}, "LDA against r²SCAN+rVV10": {"on_each_member's_sign": {"agree": 3, "disagree": 0}, "on_each_pair's_order": {"agree": 0, "disagree": 0, "too_close_to_tell": 3}, "mean_difference": -0.574, "mean_absolute_difference_as_percent_of_the_mean_size": 81.8, "mean_absolute_difference_in_changes_between_members_as_percent_of_their_mean_size": null}, "one-shot HSE06 against r²SCAN+rVV10": {"on_each_member's_sign": {"agree": 3, "disagree": 0}, "on_each_pair's_order": {"agree": 0, "disagree": 0, "too_close_to_tell": 3}, "mean_difference": 0.186, "mean_absolute_difference_as_percent_of_the_mean_size": 26.4, "mean_absolute_difference_in_changes_between_members_as_percent_of_their_mean_size": null}}}, {"quantity": "the film's energy over the compound's usual crystal, against free H2O at 0 K, in meV per cation", "methods_and_checks": ["Single points, in VASP unless another code is named, on r²SCAN+rVV10 structures that the learned potential PET-MAD searched, at 0 K with static nuclei. One-shot HSE06 is HSE06's energy and levels on r²SCAN+rVV10's orbitals, without self-consistency. r²SCAN+rVV10's adsorption energies of water, with no vibrations, against 10 heats measured on oxides' powders: 39% off on average (our mark is 25%), and 10 are too large in size; the changes between them are 59% off (mark 50%), and 26 of 33 go the right way. This missed our marks. r²SCAN+rVV10's adsorption energies of water and ammonia, with no vibrations, against 6 from thermal desorption off single faces of TiO2 and MgO: 24% off on average (our mark is 25%), and 5 are too large in size; the changes between them are 40% off (mark 50%), and 6 of 6 go the right way. This met our marks. r²SCAN+rVV10's surface energies with water, against 7 measured on powders: 62% off on average (our mark is 25%), and 0 are too large in size; the changes between them are 92% off (mark 50%), and 13 of 17 go the right way. This missed our marks. A search with twice the effort, from another seed, found a lower form, by over 0.02 J/m², in 3 of 34 films with an ending or moved ions that keep their phase. The largest gain was 0.09 J/m², or 8% of their mean surface energy. The records give the forms so found, but a film with no such start may have missed as much."], "members": [{"member": "HfO2", "note": "Some of its molecules are on no cation, and its levels depend on how those are turned, so they aren't compared.", "r²SCAN+rVV10": -192.5, "r²SCAN": -187.2, "PBEsol": -224.4, "LDA": -353.1, "one-shot HSE06": -137.1}, {"member": "ZrO2", "note": "Some of its molecules are on no cation, and its levels depend on how those are turned, so they aren't compared.", "r²SCAN+rVV10": -193.1, "r²SCAN": -189.6, "PBEsol": -227.9, "LDA": -349.9, "one-shot HSE06": -146.7}, {"member": "Hf0.5Zr0.5O2", "note": "Some of its molecules are on no cation, and its levels depend on how those are turned, so they aren't compared.", "r²SCAN+rVV10": -192.3, "r²SCAN": -188.1, "PBEsol": -224.0, "LDA": -347.6, "one-shot HSE06": -141.6}], "agreement": {"margin": 3.0, "all methods": {"on_each_member's_sign": {"agree": 3, "disagree": 0}, "on_each_pair's_order": {"agree": 0, "disagree": 2, "too_close_to_tell": 1}}, "r²SCAN against r²SCAN+rVV10": {"on_each_member's_sign": {"agree": 3, "disagree": 0}, "on_each_pair's_order": {"agree": 0, "disagree": 0, "too_close_to_tell": 3}, "mean_difference": 4.33, "mean_absolute_difference_as_percent_of_the_mean_size": 2.2, "mean_absolute_difference_in_changes_between_members_as_percent_of_their_mean_size": null}, "PBEsol against r²SCAN+rVV10": {"on_each_member's_sign": {"agree": 3, "disagree": 0}, "on_each_pair's_order": {"agree": 0, "disagree": 0, "too_close_to_tell": 3}, "mean_difference": -32.8, "mean_absolute_difference_as_percent_of_the_mean_size": 17.0, "mean_absolute_difference_in_changes_between_members_as_percent_of_their_mean_size": null}, "LDA against r²SCAN+rVV10": {"on_each_member's_sign": {"agree": 3, "disagree": 0}, "on_each_pair's_order": {"agree": 0, "disagree": 0, "too_close_to_tell": 3}, "mean_difference": -158.0, "mean_absolute_difference_as_percent_of_the_mean_size": 81.8, "mean_absolute_difference_in_changes_between_members_as_percent_of_their_mean_size": null}, "one-shot HSE06 against r²SCAN+rVV10": {"on_each_member's_sign": {"agree": 3, "disagree": 0}, "on_each_pair's_order": {"agree": 0, "disagree": 0, "too_close_to_tell": 3}, "mean_difference": 50.8, "mean_absolute_difference_as_percent_of_the_mean_size": 26.4, "mean_absolute_difference_in_changes_between_members_as_percent_of_their_mean_size": null}}}, {"quantity": "the energy of the change from the bare film, against free H2O at 0 K, in eV for each (H2O taken up)", "methods_and_checks": ["Single points, in VASP unless another code is named, on r²SCAN+rVV10 structures that the learned potential PET-MAD searched, at 0 K with static nuclei. One-shot HSE06 is HSE06's energy and levels on r²SCAN+rVV10's orbitals, without self-consistency. r²SCAN+rVV10's adsorption energies of water, with no vibrations, against 10 heats measured on oxides' powders: 39% off on average (our mark is 25%), and 10 are too large in size; the changes between them are 59% off (mark 50%), and 26 of 33 go the right way. This missed our marks. r²SCAN+rVV10's adsorption energies of water and ammonia, with no vibrations, against 6 from thermal desorption off single faces of TiO2 and MgO: 24% off on average (our mark is 25%), and 5 are too large in size; the changes between them are 40% off (mark 50%), and 6 of 6 go the right way. This met our marks. r²SCAN+rVV10's surface energies with water, against 7 measured on powders: 62% off on average (our mark is 25%), and 0 are too large in size; the changes between them are 92% off (mark 50%), and 13 of 17 go the right way. This missed our marks. A search with twice the effort, from another seed, found a lower form, by over 0.02 J/m², in 3 of 34 films with an ending or moved ions that keep their phase. The largest gain was 0.09 J/m², or 8% of their mean surface energy. The records give the forms so found, but a film with no such start may have missed as much."], "members": [{"member": "HfO2", "note": "Some of its molecules are on no cation, and its levels depend on how those are turned, so they aren't compared.", "r²SCAN+rVV10": -1.203, "r²SCAN": -1.061, "PBEsol": -1.09, "LDA": -1.466, "one-shot HSE06": -0.889}, {"member": "ZrO2", "note": "Some of its molecules are on no cation, and its levels depend on how those are turned, so they aren't compared.", "r²SCAN+rVV10": -1.141, "r²SCAN": -1.011, "PBEsol": -1.055, "LDA": -1.417, "one-shot HSE06": -0.871}, {"member": "Hf0.5Zr0.5O2", "note": "Some of its molecules are on no cation, and its levels depend on how those are turned, so they aren't compared.", "r²SCAN+rVV10": -1.169, "r²SCAN": -1.033, "PBEsol": -1.066, "LDA": -1.432, "one-shot HSE06": -0.877}], "agreement": {"margin": 0.03, "all methods": {"on_each_member's_sign": {"agree": 3, "disagree": 0}, "on_each_pair's_order": {"agree": 0, "disagree": 0, "too_close_to_tell": 3}}, "r²SCAN against r²SCAN+rVV10": {"on_each_member's_sign": {"agree": 3, "disagree": 0}, "on_each_pair's_order": {"agree": 1, "disagree": 0, "too_close_to_tell": 2}, "mean_difference": 0.136, "mean_absolute_difference_as_percent_of_the_mean_size": 11.6, "mean_absolute_difference_in_changes_between_members_as_percent_of_their_mean_size": 19.4}, "PBEsol against r²SCAN+rVV10": {"on_each_member's_sign": {"agree": 3, "disagree": 0}, "on_each_pair's_order": {"agree": 1, "disagree": 0, "too_close_to_tell": 2}, "mean_difference": 0.101, "mean_absolute_difference_as_percent_of_the_mean_size": 8.6, "mean_absolute_difference_in_changes_between_members_as_percent_of_their_mean_size": 43.5}, "LDA against r²SCAN+rVV10": {"on_each_member's_sign": {"agree": 3, "disagree": 0}, "on_each_pair's_order": {"agree": 2, "disagree": 0, "too_close_to_tell": 1}, "mean_difference": -0.267, "mean_absolute_difference_as_percent_of_the_mean_size": 22.8, "mean_absolute_difference_in_changes_between_members_as_percent_of_their_mean_size": 21.0}, "one-shot HSE06 against r²SCAN+rVV10": {"on_each_member's_sign": {"agree": 3, "disagree": 0}, "on_each_pair's_order": {"agree": 0, "disagree": 0, "too_close_to_tell": 3}, "mean_difference": 0.292, "mean_absolute_difference_as_percent_of_the_mean_size": 24.9, "mean_absolute_difference_in_changes_between_members_as_percent_of_their_mean_size": 71.0}}}, {"quantity": "the mean surface stress, in N/m", "methods_and_checks": ["Single points, in VASP unless another code is named, on r²SCAN+rVV10 structures that the learned potential PET-MAD searched, at 0 K with static nuclei. One-shot HSE06 is HSE06's energy and levels on r²SCAN+rVV10's orbitals, without self-consistency. It hasn't been checked against measurements. A search with twice the effort, from another seed, found a lower form, by over 0.02 J/m², in 3 of 34 films with an ending or moved ions that keep their phase. The largest gain was 0.09 J/m², or 8% of their mean surface energy. The records give the forms so found, but a film with no such start may have missed as much."], "members": [{"member": "HfO2", "note": "Some of its molecules are on no cation, and its levels depend on how those are turned, so they aren't compared.", "r²SCAN+rVV10": 1.24}, {"member": "ZrO2", "note": "Some of its molecules are on no cation, and its levels depend on how those are turned, so they aren't compared.", "r²SCAN+rVV10": 0.94}, {"member": "Hf0.5Zr0.5O2", "note": "Some of its molecules are on no cation, and its levels depend on how those are turned, so they aren't compared.", "r²SCAN+rVV10": 1.11}]}]}